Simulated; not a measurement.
{"formula": "LaCu4Zn2", "space_group": "I4/mmm", "property": "relaxed structure and formation energy", "method": {"name": "r²SCAN", "program": "dft", "known_error": "On alloys and other crystals with few anions or none in our tests, it missed measured formation enthalpies by 0.05 eV per atom and volumes by 1.5% on average. Its competing phases and elements may have used any of our builds. Put on one zero, their energies agreed within 0.13 meV per atom in nine of ten, but about one magnetic run in fifty ended in another state."}, "notes": ["A learned potential took the relaxation's first steps, and DFT finished it. No distortion of lower symmetry was looked for, except any that an order of spins or orbitals brings, so the crystal may be unstable against one.", "The hull is built from a list of measured and predicted phases of these elements, in the same method. Most of those were relaxed by a learned potential and then loosely by DFT, which in a few left the potential's cell as it was.", "In our tests the cohesive energies of 22 transition metals missed by 0.4 eV per atom on average, and a compound carries its elements' errors in proportion.", "The states at the Fermi level are averaged over about 0.1 eV.", "The formation energy is relative to double hcp La, fcc Cu and hcp Zn.", "Our list of phases has no other structure of this formula, so none was compared."], "values": {"formation_energy_eV_per_atom": -0.201, "energy_above_hull_meV_per_atom": 24, "cohesive_energy_eV_per_atom": 3.41, "band_gap_eV": 0.0, "states_at_fermi_level_per_eV_per_atom": 0.4, "unenhanced_sommerfeld_coefficient_mJ_per_K2_per_mol_of_atoms": 0.95, "density_g_per_cm3": 8.11, "volume_Å3_per_atom": 15.32, "magnetic_order": "none", "dimensions_of_bonding": 3, "is_polar": false, "nearest_neighbours_Å": {"Cu–Cu": 2.45, "Zn–Zn": 2.55, "La–Cu": 2.85}, "neighbours": {"La": "12 Cu (4 at 2.85 and 8 at 3.08 Å)", "Cu": "4 Cu (2 at 2.45 and 2 at 2.79 Å), 4 Zn at 2.68 Å and 3 La (1 at 2.85 and 2 at 3.08 Å)", "Zn": "2 Zn at 2.55 Å and 8 Cu at 2.68 Å"}, "shortest_distances_of_other_pairs_Å": {"La–Zn": 3.48}, "lowest_mixture_of_other_formulas": [{"formula": "LaCu2Zn3", "space_group": "P6/mmm", "share_of_atoms": 0.462, "formation_energy_eV_per_atom": -0.313, "structure_is_by_analogy": true}, {"formula": "LaCu5Zn", "space_group": "Pnma", "share_of_atoms": 0.385, "formation_energy_eV_per_atom": -0.18, "structure_is_from": "Alexandria"}, {"formula": "LaCu13", "space_group": "Fm-3c", "share_of_atoms": 0.154, "formation_energy_eV_per_atom": -0.077, "structure_is_from": "the Materials Project"}], "energy_above_that_mixture_meV_per_atom": 24}, "structure": {"cell": {"a": 6.484, "c": 5.101}, "sites": [["La", "2a", 0, 0, 0], ["Cu", "8h", 0.3111, 0.3111, 0], ["Zn", "4d", 0, 0.5, 0.25]], "relaxed_in": "r²SCAN", "before_relaxation": {"source": "a calculated one from the Alexandria database", "space_group": "I4/mmm", "cell": {"a": 6.565, "c": 5.147}, "sites": [["La", "2a", 0, 0, 0], ["Cu", "8h", 0.3109, 0.3109, 0], ["Zn", "4d", 0, 0.5, 0.25]]}}, "notes_on_the_results": {"notes": ["The relaxed crystal is itself among the listed phases, one from Alexandria.", "No lower state came from starting with parallel spins."]}, "run_times": {"relaxation_and_ground_state": ["The learned potential PET-MAD, first guess at the structure, which DFT may not use (7 atoms): 13 s on 4 vCPUs (Intel Xeon).", "r²SCAN single point, 5 runs (7 atoms): from 7 s (7×7×7 k-mesh, light settings) to 12 s (864 k-points) on 4 vCPUs (AMD EPYC), summing to 46 s.", "r²SCAN relaxation (7 atoms, 320 k-points, 6 steps): 14 s on 4 vCPUs (AMD EPYC).", "r²SCAN relaxation (7 atoms, 864 k-points, 4 steps): 11 s on 16 vCPUs (AMD EPYC).", "r²SCAN single point with band energies (7 atoms, 8×8×8 k-mesh, bands at 216 k-points): 21 s on 4 vCPUs (AMD EPYC).", "Together these used 9.2 vCPU-minutes."]}}